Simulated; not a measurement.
{"formula": "Ca3W2N6", "space_group": "I4/mmm", "property": "band gap", "method": {"name": "HSE06, without phonons or spin–orbit coupling, but for the values that name the coupling", "program": "dft", "known_error": "In our tests HSE06 closed several narrow gaps, of up to 0.3 eV, and an optical one of 0.75 eV. A zero can also be false where the real crystal has a lower symmetry."}, "notes": ["The calculation keeps the crystal's symmetry, so it could miss a gap that needs orbitals or charges to order, or atoms to pair."], "values": {"band_gap_eV": 0.0, "band_gap_with_spin_orbit_eV": 0.0}, "structure": {"cell": {"a": 3.884, "c": 19.691}, "sites": [["Ca", "2a", 0, 0, 0], ["Ca", "4e", 0, 0, 0.1824], ["W", "4e", 0, 0, 0.3959], ["N", "4e", 0, 0, 0.3042], ["N", "8g", 0, 0.5, 0.0835]], "relaxed_in": "r²SCAN", "starting_structure": "a guess, made by putting other elements into another crystal's structure, and relaxing or resizing it with learned potentials"}, "ground_state": {"method": "r²SCAN", "program": "dft", "energy_above_hull_meV_per_atom": 0, "band_gap_eV": 0.0, "band_gap_with_spin_orbit_eV": 0.0, "magnetic_order": "none"}, "notes_on_the_results": {"notes": ["When HSE06 is made self-consistent with spin–orbit coupling, there is still no gap.", "The remaining notes are on the crystal's structure and ground state.", "The crystal's relaxation began in space group C2 with 11 atoms in the primitive cell, and ended within 0.03 Å of the higher symmetry of space group I4/mmm."]}, "run_times": {"this_property": ["HSE06 single point with band energies (11 atoms, 147 k-points, bands at 3 k-points): 66 s on 16 vCPUs (AMD EPYC).", "HSE06 single point (11 atoms, 147 k-points): 42 s on 16 vCPUs (AMD EPYC).", "r²SCAN+SOC single point with band energies (11 atoms, 243 k-points, with a search for the band edges over many further k-points): 17 s on 16 vCPUs (AMD EPYC).", "HSE06+SOC single point with band energies (11 atoms, 147 k-points, bands at 1 k-point): 4.2 min on 16 vCPUs (AMD EPYC).", "Together these used 1.7 vCPU-hours."]}}